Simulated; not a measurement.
{"material": "amorphous Ge₂₃In₁₀Te₆₇", "family": "selector and phase-change alloys", "design": {"base": "Te", "second": "Ge", "second_percent": 23, "third": "In", "third_percent": 10, "fourth": null, "fourth_percent": 0}, "nominal_atomic_percent": {"Ge": 23.0, "In": 10.0, "Te": 67.0}, "method": "One cell of this glass, which learned potentials quenched from the melt and DFT then relaxed. One cell's values scatter about the glass's. The melts were cooled under a load, which was chosen to bring six trial glasses near their measured densities. So fast a quench leaves more disorder than a real glass has, and the composition may really crystallise or unmix. VASP then calculated the cells in r²SCAN+rVV10 at one k-point, without spin. A cell counts as relaxed if no force is over 0.15 eV/Å. A learned potential proposes how the ions follow a strain or a field, and directions in which it slides are pinned. That can leave one cell's modulus a fifth too high. The moduli are Voigt's averages, an upper bound. Neighbours are counted within 0.4 Å of the sum of their covalent radii but not across four-membered rings, and their means are over the atoms. The mean bond length averages each kind of bond's median. The formation energy is from the elements' crystals and molecules, whose runs had their own cutoff and k-meshes, with no correction. The electrons' responses are plain r²SCAN's. The spectrum is of independent electrons on a finer mesh, with the empty bands raised by HSE06's shift. Tauc's line is fitted where α is 100,000 to 400,000 per cm. The index is at 1550 nm, from that spectrum alone. The index leaves out the defects' absorption, below the Tauc gap or under 0.25 eV in r²SCAN. A nearly gapless cell's index can be a fifth from the others'.", "check_against_measurements": {"summary": "Against measurements on chalcogenide films and glasses, this method's mean error, and its root-mean-square error in a change, were: density 3% low and 4% (32 cases, and 1 with no value); Young's modulus 14% low and 20% (32 cases); index 7% high and 11% (18 cases); dielectric constant κ 4% high and 24% (8 cases, and 2 with no value); Tauc gap 22% low and 29% (27 cases). Over amorphous materials of all sorts, they were 1% high and 2% for 50 bond lengths, and 1% high and 13% for 53 coordination numbers. Between like materials the Tauc gap did no better than predicting no change. There were too few cases to judge dielectric constant κ. No formation energy or thermal conductivity was compared.", "properties": {"density": {"bar": "met", "least_change_taken_as_resolved": "10%"}, "Young's modulus": {"bar": "missed, with an error in a change of 20%, against a bar of 13% and 44% for predicting no change", "least_change_taken_as_resolved": "22%"}, "refractive index": {"bar": "missed, with an error in a change of 11%, against a bar of 3.5% and 22% for predicting no change", "least_change_taken_as_resolved": "13%"}, "mean bond length": {"bar": "missed, with an error in a change of 2.7% among films, against a bar of 2% and 22% for predicting no change", "least_change_taken_as_resolved": "4%"}, "mean coordination number": {"bar": "missed, with an error in a change of 13% (15% among films), against a bar of 10% and 69% for predicting no change", "least_change_taken_as_resolved": "17%"}}, "failed": {"Tauc gap, between like materials": "an error in a change of 29%, against a bar of 9% and 24% for predicting no change"}}, "atoms_in_the_cell": {"Ge": 23, "In": 10, "Te": 67}, "density_g_per_cm3": 5.503, "youngs_modulus_gpa": 22.888, "mean_coordination": 2.78, "mean_bond_length_angstrom": 2.757, "formation_energy_ev_per_atom": -0.04, "bulk_modulus_gpa": 17.844, "shear_modulus_gpa": 8.897, "failures": [], "structure_from_the_learned_potential": {"cubic_cell_side_angstrom": 14.987, "positions_angstrom": {"Ge": [[5.814, 8.173, 7.064], [9.963, 8.417, 0.894], [10.08, 14.006, 10.992], [12.747, 2.62, 14.936], [2.29, 4.019, 10.454], [2.933, 8.875, 5.649], [5.759, 10.655, 6.602], [12.033, 13.951, 1.439], [9.339, 9.829, 8.867], [14.415, 4.099, 13.495], [10.009, 11.186, 13.522], [1.302, 12.83, 7.863], [7.157, 8.28, 13.507], [6.957, 4.42, 12.415], [13.655, 11.561, 10.038], [12.756, 6.045, 1.842], [6.606, 0.639, 11.833], [14.273, 1.11, 8.105], [8.507, 12.728, 6.005], [6.072, 11.843, 13.212], [2.626, 8.602, 8.146], [13.274, 4.215, 9.471], [3.858, 3.922, 2.959]], "In": [[12.664, 10.393, 3.352], [6.617, 0.909, 3.935], [14.982, 7.378, 11.059], [2.251, 1.284, 5.993], [6.495, 2.008, 0.37], [3.629, 14.361, 13.883], [5.33, 1.49, 7.761], [2.111, 11.025, 11.883], [8.82, 8.614, 4.702], [8.896, 3.181, 9.239]], "Te": [[9.09, 10.854, 1.319], [3.505, 11.391, 5.449], [14.317, 10.893, 7.607], [0.26, 11.141, 4.167], [11.158, 12.704, 3.521], [9.684, 7.705, 13.389], [3.149, 10.955, 9.266], [14.893, 14.744, 5.841], [12.92, 5.658, 11.887], [14.441, 9.986, 12.06], [12.009, 14.907, 12.644], [1.103, 11.938, 0.994], [3.709, 9.5, 13.599], [12.311, 12.528, 14.229], [6.038, 3.934, 6.531], [7.56, 0.635, 9.293], [0.023, 13.807, 10.104], [5.034, 2.908, 11.415], [2.749, 1.256, 8.802], [2.863, 3.977, 5.375], [2.749, 1.829, 1.965], [14.483, 14.802, 1.682], [12.689, 2.981, 6.521], [11.724, 6.011, 4.28], [10.654, 11.366, 6.934], [4.645, 14.745, 5.532], [2.506, 6.422, 11.765], [0.571, 2.485, 11.806], [11.642, 0.404, 8.311], [10.345, 0.914, 1.264], [8.276, 5.561, 10.532], [6.522, 3.521, 2.824], [8.84, 0.66, 5.691], [11.534, 5.885, 8.17], [8.845, 3.55, 6.415], [6.833, 14.357, 1.516], [6.414, 9.745, 11.488], [3.816, 2.26, 14.32], [11.062, 11.467, 10.761], [11.564, 8.874, 5.473], [11.449, 1.782, 3.789], [1.062, 13.236, 13.417], [4.23, 13.178, 1.37], [4.857, 7.368, 4.76], [11.117, 4.714, 0.351], [6.564, 9.843, 0.569], [5.811, 6.099, 14.044], [8.784, 6.817, 2.562], [11.433, 8.251, 9.653], [12.621, 8.671, 1.029], [11.344, 2.19, 10.417], [0.128, 7.702, 8.206], [6.885, 12.372, 8.156], [14.145, 5.114, 5.358], [1.302, 5.756, 14.447], [8.581, 2.776, 13.64], [4.506, 7.06, 9.034], [1.452, 9.228, 0.258], [7.193, 10.889, 4.37], [8.289, 7.538, 7.256], [0.316, 5.546, 2.166], [0.854, 8.427, 4.205], [4.696, 13.696, 11.373], [13.927, 2.487, 2.473], [0.905, 4.932, 8.27], [3.597, 6.263, 1.971], [8.459, 13.378, 13.174]]}}, "structure_relaxed_by_dft": {"cubic_cell_side_angstrom": 15.082, "positions_angstrom": {"Ge": [[5.829, 8.158, 7.191], [10.019, 8.505, 0.943], [10.117, 14.111, 11.11], [12.896, 2.709, 14.933], [2.351, 4.069, 10.409], [2.981, 8.915, 5.702], [5.802, 10.64, 6.703], [12.181, 14.004, 1.402], [9.42, 9.902, 8.893], [14.546, 4.22, 13.566], [10.042, 11.291, 13.64], [1.218, 12.948, 7.876], [7.273, 8.439, 13.497], [7.032, 4.467, 12.527], [13.667, 11.705, 10.122], [12.861, 6.079, 1.808], [6.698, 0.709, 11.968], [14.306, 1.217, 8.049], [8.561, 12.76, 6.004], [6.191, 11.959, 13.297], [2.644, 8.725, 8.221], [13.369, 4.287, 9.516], [3.855, 3.886, 3.113]], "In": [[12.755, 10.394, 3.378], [6.652, 0.807, 3.992], [14.973, 7.462, 11.085], [2.247, 1.265, 6.122], [6.476, 2.045, 0.465], [3.653, 14.512, 14.02], [5.361, 1.42, 7.876], [2.094, 11.139, 11.904], [8.792, 8.551, 4.743], [8.997, 3.108, 9.365]], "Te": [[9.069, 10.942, 1.327], [3.566, 11.438, 5.507], [14.309, 10.961, 7.694], [0.273, 11.092, 4.109], [11.269, 12.731, 3.464], [9.81, 7.821, 13.519], [3.119, 11.121, 9.277], [14.944, 14.907, 5.796], [12.949, 5.695, 11.967], [14.497, 10.094, 12.1], [12.127, 14.97, 12.684], [1.128, 11.994, 0.93], [3.722, 9.567, 13.564], [12.425, 12.589, 14.276], [6.109, 3.906, 6.73], [7.618, 0.6, 9.386], [15.045, 13.939, 10.141], [5.113, 2.961, 11.558], [2.771, 1.123, 8.94], [2.798, 3.98, 5.503], [2.725, 1.843, 2.007], [14.653, 14.838, 1.691], [12.709, 3.069, 6.527], [11.763, 6.083, 4.246], [10.733, 11.45, 6.901], [4.645, 14.816, 5.612], [2.415, 6.472, 11.75], [0.586, 2.598, 11.855], [11.719, 0.413, 8.334], [10.449, 0.853, 1.241], [8.46, 5.512, 10.662], [6.53, 3.464, 2.977], [8.892, 0.508, 5.696], [11.565, 5.932, 8.277], [8.883, 3.494, 6.537], [6.833, 14.441, 1.512], [6.662, 9.945, 11.469], [3.822, 2.318, 14.449], [11.042, 11.51, 10.827], [11.561, 8.891, 5.472], [11.525, 1.8, 3.703], [1.115, 13.361, 13.474], [4.233, 13.21, 1.359], [4.922, 7.387, 4.844], [11.205, 4.739, 0.321], [6.593, 9.845, 0.556], [5.894, 6.274, 14.031], [8.816, 6.829, 2.518], [11.495, 8.332, 9.731], [12.7, 8.714, 1.033], [11.471, 2.135, 10.51], [0.092, 7.889, 8.241], [6.957, 12.458, 8.141], [14.154, 5.218, 5.371], [1.364, 5.874, 14.516], [8.589, 2.816, 13.847], [4.48, 7.19, 9.241], [1.532, 9.164, 0.12], [7.216, 10.878, 4.447], [8.336, 7.517, 7.324], [0.33, 5.545, 2.126], [0.957, 8.414, 4.144], [4.817, 13.808, 11.553], [14.002, 2.481, 2.419], [0.851, 5.089, 8.342], [3.679, 6.19, 2.037], [8.557, 13.543, 13.362]]}}, "run_times": ["melt and quench on a learned NEP in LAMMPS, and an anneal on PET-MAD-S 1.6, 6 runs (100 atoms): 621 to 701 s each on 4 vCPUs (Intel Xeon).", "r²SCAN+rVV10 relaxation in VASP, 6 runs (100 atoms): 610 to 2,124 s each on 16 vCPUs (AMD EPYC).", "r²SCAN response to a field in VASP, with no result, 3 runs: 103 to 8,593 s each on 16 vCPUs (AMD EPYC, Intel Xeon).", "r²SCAN+rVV10 elastic constants in VASP, 6 runs (100 atoms): 938 to 1,792 s each on 16 vCPUs (AMD EPYC, Intel Xeon).", "HSE06 levels in VASP, 4 runs (100 atoms): 160 to 241 s each on 16 vCPUs (AMD EPYC).", "r²SCAN optical spectrum in VASP, 4 runs (100 atoms): 527 to 863 s each on 16 vCPUs (AMD EPYC, Intel Xeon).", "r²SCAN response to a field in VASP (100 atoms): 2,867 s on 16 vCPUs (AMD EPYC).", "r²SCAN+rVV10 force constants in VASP (100 atoms): 637 s on 16 vCPUs (AMD EPYC)."]}